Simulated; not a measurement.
{"formula": "Zr2MnGa", "space_group": "P4/mmm", "property": "relaxed structure and formation energy", "method": {"name": "r²SCAN", "program": "dft", "known_error": "On magnetic metals in our tests, it missed measured formation enthalpies by 0.08 eV per atom and volumes by 2% on average. Its competing phases and elements may have used any of our builds. Put on one zero, their energies agreed within 0.13 meV per atom in nine of ten, but about one magnetic run in fifty ended in another state."}, "notes": ["A learned potential took the relaxation's first steps, and DFT finished it. No distortion of lower symmetry was looked for, except any that an order of spins or orbitals brings, so the crystal may be unstable against one.", "The hull is built from a list of measured and predicted phases of these elements, in the same method. Most of those were relaxed by a learned potential and then loosely by DFT, which in a few left the potential's cell as it was.", "In our tests the cohesive energies of 22 transition metals missed by 0.4 eV per atom on average, and a compound carries its elements' errors in proportion.", "The states at the Fermi level are averaged over about 0.1 eV.", "The formation energy is relative to ω-Zr (lower in r²SCAN than its usual form), antiferromagnetic δ-Mn (lower in r²SCAN than its usual form) and α-Ga.", "Our list of phases has no other structure of this formula, so none was compared.", "r²SCAN can give a metal moments that are too large, or that the real one lacks, and can choose the wrong order."], "caution": "Some of these results are doubtful; see the notes after them.", "values": {"formation_energy_eV_per_atom": -0.309, "energy_above_hull_meV_per_atom": 142, "cohesive_energy_eV_per_atom": 4.67, "band_gap_eV": 0.0, "states_at_fermi_level_per_eV_per_atom": 0.55, "unenhanced_sommerfeld_coefficient_mJ_per_K2_per_mol_of_atoms": 1.29, "density_g_per_cm3": 6.74, "volume_Å3_per_atom": 18.93, "magnetic_order": "antiferromagnetic", "kind_of_order_is_decided_in_this_method": true, "net_moment_μB_per_formula_unit": 0.0, "dimensions_of_bonding": 3, "is_polar": false, "nearest_neighbours_Å": {"Zr–Ga": 2.93, "Zr–Mn": 2.96}, "neighbours": {"Zr": "4 Ga at 2.93 Å, 4 Mn at 2.96 Å and 4 Zr at 3.11 Å [cuboctahedron]", "Mn": "8 Zr at 2.96 Å and 4 Mn at 3.11 Å [cuboctahedron]", "Ga": "8 Zr at 2.93 Å and 4 Ga at 3.11 Å [cuboctahedron]"}, "shortest_distances_of_other_pairs_Å": {"Mn–Ga": 3.91}, "lowest_mixture_of_other_formulas": [{"formula": "Zr3Ga2", "space_group": "P4/mbm", "share_of_atoms": 0.625, "formation_energy_eV_per_atom": -0.619, "structure_is_from": "the Materials Project"}, {"formula": "ZrMn2", "space_group": "P6_3/mmc", "share_of_atoms": 0.375, "formation_energy_eV_per_atom": -0.171, "structure_is_from": "the Materials Project"}], "energy_above_that_mixture_meV_per_atom": 142}, "structure": {"cell": {"a": 3.11, "c": 7.83}, "sites": [["Zr", "2g", 0, 0, 0.2522], ["Mn", "1c", 0.5, 0.5, 0], ["Ga", "1d", 0.5, 0.5, 0.5]], "relaxed_in": "r²SCAN", "before_relaxation": {"source": "a calculated one from the Alexandria database", "space_group": "P4/mmm", "cell": {"a": 3.281, "c": 6.551}, "sites": [["Zr", "2g", 0, 0, 0.2335], ["Mn", "1c", 0.5, 0.5, 0], ["Ga", "1d", 0.5, 0.5, 0.5]]}}, "notes_on_the_results": {"notes": ["The crystal's relaxation moved far from the starting structure."]}, "run_times": {"relaxation_and_ground_state": ["The learned potential PET-OMat, first guess at the structure, which DFT may not use (4 atoms): 11 s on 4 vCPUs (AMD EPYC).", "r²SCAN single point, 4 runs (4 atoms, spin-polarised): from 10 s (432 k-points, light settings) to 15 s (384 k-points, light settings) on 4 vCPUs (Intel Xeon), summing to 48 s.", "r²SCAN relaxation, 2 runs (4 atoms, spin-polarised): 17 s (486 k-points, 4 steps) and 2.1 min (512 k-points, 20 steps) on 4 vCPUs (Intel Xeon).", "r²SCAN relaxation, 3 runs (spin-polarised): from 12 s (8 atoms, 288 k-points, 6 steps) to 26 s (4 atoms, 2,700 k-points, 5 steps) on 16 vCPUs (Intel Xeon), summing to 54 s.", "r²SCAN single point, 12 runs (spin-polarised): from 10 s (4 atoms, 384 k-points, light settings) to 31 s (8 atoms, 256 k-points, light settings) on 4 vCPUs (Intel Xeon), summing to 3.4 min.", "r²SCAN single point (16 atoms, 128 k-points, spin-polarised, light settings): 25 s on 16 vCPUs (Intel Xeon).", "r²SCAN single point with band energies (8 atoms, 576 k-points, bands at 162 k-points, spin-polarised): 12 s on 16 vCPUs (AMD EPYC).", "Together these used 51 vCPU-minutes."]}}